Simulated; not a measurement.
{"formula": "Ti3Nb2Pt", "space_group": "Cmmm", "property": "Bader charges", "method": {"name": "r²SCAN, with Bader's analysis of the density", "program": "our DFT code", "known_error": "In our tests on over 100 crystals, our DFT code's and VASP's mean charges of an element differed by 0.01 e in the median, and by about 0.3 e at most, in perchlorates, where our DFT code's match a calculation with all the electrons."}, "notes": ["Sites are numbered by element in the order of the structure's list, and are given only where an element's atoms differ by 0.05 e or more.", "A Bader charge is not an oxidation state: in a salt it's usually smaller, and in an alloy it also counts how the atoms share the space.", "Our own script averages the atoms' charges, and gives any maximum of the density on a bond between two like atoms of a non-metal or metalloid to those atoms.", "Electrons between the atoms, as in an electride, count as an atom's unless the density has a maximum there.", "The values leave out spin–orbit coupling."], "values": {"mean_charges_e": {"Ti": 1.05, "Nb": -0.55, "Pt": -2.03}, "charges_of_unlike_sites_e": {"Ti1": 0.99, "Ti2": 1.08, "Nb1": -0.75, "Nb2": -0.26, "Nb3": -0.6}, "mean_basin_volumes_Å3": {"Ti": 11.1, "Nb": 20.6, "Pt": 24.3}}, "structure": {"cell": {"a": 4.468, "b": 13.519, "c": 6.546}, "sites": [["Ti", "4k", 0, 0, 0.2582], ["Ti", "8n", 0, 0.3313, 0.2556], ["Nb", "2b", 0.5, 0, 0], ["Nb", "2c", 0.5, 0, 0.5], ["Nb", "4i", 0, 0.1672, 0], ["Pt", "4j", 0, 0.1672, 0.5]], "relaxed_in": "r²SCAN", "starting_structure": "a calculated one from the Alexandria database"}, "ground_state": {"method": "r²SCAN", "program": "our DFT code", "energy_above_hull_meV_per_atom": 94, "magnetic_order": "none"}, "run_times": {"this_property": ["Our DFT code, r²SCAN single point with Bader charges (12 atoms, 480 k-points): 16 s on 16 vCPUs (AMD EPYC)."]}}